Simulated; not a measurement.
{"formula": "Fe5Al4", "space_group": "I4/mmm", "property": "orbital make-up of the electronic states", "method": {"name": "r²SCAN, with Löwdin's projections of the states", "program": "our DFT code", "known_error": "In our tests on 61 crystals, our DFT code and VASP agreed within 0.05 eV on a centre and 1 point on a share nine times in ten, but another choice of orbitals often changes a share by 10 to 60% of itself, and typically moves a centre by 0.1 eV, or by 0.3 for an early metal's d and 0.7 for a metal's p."}, "notes": ["Our DFT code projects the states on free atoms' orbitals, made orthogonal by Löwdin's method, and our own script averages over energy, so counts and shares are approximate.", "A shell's centre is the mean energy of the middle 80% of its filled states, over all its element's atoms, and its marks are the means around their 10% and 90% points. Its count includes its share of the bonds, so a formally empty shell has one too.", "Energies are from the Fermi level, and states are counted down to −12 eV, or −17 for Al 3p. A shell may have gaps between its marks, so its centre is a mean and needn't be a level. Weight in a distant band can pull a mark far out, and the centre too.", "Densities of states are of both spins, and are converged to about 5%, except beside narrow peaks and in dips. Those at the Fermi level are averaged over about 0.1 eV, so beside a steep edge they take in its tail.", "The rest of the states lies in shells that aren't named, such as most elements' outer s, or in no orbital, as between the atoms. Most metals' empty p shells aren't projected on, so their neighbours' counts and shares take in part of that weight.", "The remaining notes are on the crystal's structure and ground state.", "r²SCAN puts the magnetic metals Cr, Fe and Co too low in energy beside many of their compounds, so one that has been made can seem unstable, most of all where that element is among its competing phases.", "r²SCAN can give a metal moments that are too large, or that the real one lacks, and can choose the wrong order."], "values": {"filled_shells": {"Fe 3d": {"electrons_per_atom": 6.8, "centre_eV": -2.78, "lower_mark_eV": -4.7, "upper_mark_eV": -1.0}, "Al 3p": {"electrons_per_atom": 2.4, "centre_eV": -4.2, "lower_mark_eV": -8.2, "upper_mark_eV": -1.0}}, "states_at_the_fermi_level_per_eV_per_atom": 0.49, "mean_states_per_eV_per_atom_in_ranges_from_the_fermi_level": {"−1.5 to 0 eV": 0.64, "−0.3 to 0 eV": 0.49, "0 to 0.3 eV": 0.52, "0 to 1.5 eV": 0.62}, "shares_at_the_fermi_level_percent": {"Fe 3d": 69, "Al 3p": 19, "the rest": 12}, "states_at_the_fermi_level_per_eV_per_atom_of_its_element": {"Fe 3d": 0.61, "Al 3p": 0.21}}, "structure": {"cell": {"a": 8.308, "c": 3.371}, "sites": [["Fe", "2a", 0, 0, 0], ["Fe", "8h", 0.3307, 0.3307, 0], ["Al", "8i", 0.3163, 0, 0]], "relaxed_in": "r²SCAN", "starting_structure": "a calculated one from the Alexandria database"}, "ground_state": {"method": "r²SCAN", "program": "our DFT code", "energy_above_hull_meV_per_atom": 71, "magnetic_order": "ferromagnetic"}, "notes_on_the_results": {"notes": ["Within 1.5 eV of the Fermi level the density of states, per eV and atom and averaged over about 0.1 eV, is highest (1.01) at the upper end of that range. Within 1.5 eV of the Fermi level it is lowest (0.39) at −0.45 eV."]}, "run_times": {"this_property": ["Our DFT code, r²SCAN single point with density of states (9 atoms, 11×11×11 k-mesh, 21×21×21 k-mesh for the density of states, spin-polarised): 54 s on 16 vCPUs (AMD EPYC)."]}}